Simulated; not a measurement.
{"formula": "Bi3V16O32", "space_group": "P1", "property": "effective masses", "method": {"name": "r²SCAN+U without spin–orbit coupling or phonons, as the bare bands' conductivity masses, averaged over each edge's carriers at 300 K", "program": "The DFT code and BoltzTraP2 26.3.1"}, "notes": ["A carrier's mass is the harmonic mean over directions.", "The distance to the next band is the least at one k-point, among the states within 0.1 eV of the edge.", "A density-of-states mass is that of one band with both spins which would hold as many carriers.", "The moments are held in their order, which a real crystal may have lost at 300 K. Another order, even of nearly the same energy, can halve or double a heavy mass.", "The calculated cell is nearly 4 copies of a smaller one. That folds the bands, so the next band can be the same one, brought from another wavevector.", "These masses can depend strongly on the U, and with the same U two codes differed by a quarter in one of our tests. Real carriers in such a crystal may hop as small polarons, which are left out.", "The remaining notes are on the crystal's structure and ground state.", "The ground state's band edges weren't searched for again with spin–orbit coupling, so its gap with that may be too wide. The ground state's two gaps alone don't show whether spin–orbit coupling has inverted the bands.", "In our tests on oxides, the gap in r²SCAN with a U missed measured ones by 0.5 eV on average, and was about as often too wide as too narrow.", "With spin–orbit coupling a gap in r²SCAN+U is usually too narrow, unless the bands are inverted, so it needn't be nearer the real one than the gap without.", "r²SCAN+U can choose the wrong magnetic order, or give one to a crystal that really has none."], "caution": "Some of these results are doubtful; see the notes after them.", "values": {"electron_mass_mₑ": 3.3, "electron_masses_by_direction_mₑ": {"at 20° from [011]": 1.7, "at 13° from the normal to the bc plane": 4.7, "at 9° from [01−1]": 12}, "electron_density_of_states_mass_mₑ": 3.3, "effective_density_of_conduction_states_at_300_K_per_cm3": 1.5e+20, "distance_to_the_next_conduction_band_of_its_spin_eV": 0.07, "distance_to_the_conduction_bottom_of_the_other_spin_eV": 0.16, "hole_mass_mₑ": 15, "hole_masses_by_direction_mₑ": {"at 3° from [1−10]": 10, "at 10° from [111]": 15, "at 9° from [11−1]": 31}, "hole_density_of_states_mass_mₑ": 8.5, "effective_density_of_valence_states_at_300_K_per_cm3": 6.2e+20, "distance_to_the_next_valence_band_of_its_spin_eV": 0.0, "distance_to_the_valence_top_of_the_other_spin_eV": 1.63}, "structure": {"cell": {"a": 7.086, "b": 8.34, "c": 10.25, "alpha": 99.89, "beta": 99.17, "gamma": 96.52}, "sites": [["Bi", "1a", 0.0066, 0.009, 0.0095], ["Bi", "1a", 0.0146, 0.7591, 0.7317], ["Bi", "1a", 0.0279, 0.4983, 0.4607], ["V", "1a", 0.2024, 0.4494, 0.9522], ["V", "1a", 0.2044, 0.2005, 0.7076], ["V", "1a", 0.1996, 0.9545, 0.4532], ["V", "1a", 0.2049, 0.7039, 0.2031], ["V", "1a", 0.4867, 0.8233, 0.9896], ["V", "1a", 0.4918, 0.5753, 0.7389], ["V", "1a", 0.4897, 0.322, 0.486], ["V", "1a", 0.4935, 0.0765, 0.2366], ["V", "1a", 0.5397, 0.1856, 0.9838], ["V", "1a", 0.5377, 0.4316, 0.2313], ["V", "1a", 0.5375, 0.9353, 0.7292], ["V", "1a", 0.5415, 0.687, 0.4772], ["V", "1a", 0.8239, 0.3085, 0.7603], ["V", "1a", 0.8295, 0.5524, 0.0118], ["V", "1a", 0.8254, 0.0611, 0.5151], ["V", "1a", 0.8241, 0.8055, 0.2651], ["O", "1a", 0.0564, 0.2331, 0.8582], ["O", "1a", 0.053, 0.4945, 0.1008], ["O", "1a", 0.0586, 0.9746, 0.6148], ["O", "1a", 0.0569, 0.7182, 0.3632], ["O", "1a", 0.3013, 0.4285, 0.7868], ["O", "1a", 0.305, 0.1756, 0.5387], ["O", "1a", 0.3134, 0.6798, 0.0315], ["O", "1a", 0.3024, 0.9314, 0.2905], ["O", "1a", 0.3574, 0.5258, 0.5433], ["O", "1a", 0.351, 0.0154, 0.0371], ["O", "1a", 0.3587, 0.7735, 0.7946], ["O", "1a", 0.3775, 0.2797, 0.2954], ["O", "1a", 0.3853, 0.3658, 0.0466], ["O", "1a", 0.3906, 0.1147, 0.7937], ["O", "1a", 0.3884, 0.8578, 0.5447], ["O", "1a", 0.3981, 0.6086, 0.297], ["O", "1a", 0.6321, 0.901, 0.1692], ["O", "1a", 0.6388, 0.3957, 0.6712], ["O", "1a", 0.64, 0.651, 0.924], ["O", "1a", 0.6392, 0.1424, 0.4239], ["O", "1a", 0.6566, 0.2386, 0.1695], ["O", "1a", 0.6698, 0.9827, 0.9242], ["O", "1a", 0.6701, 0.7361, 0.6724], ["O", "1a", 0.6736, 0.4922, 0.4254], ["O", "1a", 0.7193, 0.5753, 0.1798], ["O", "1a", 0.7202, 0.333, 0.9263], ["O", "1a", 0.7286, 0.082, 0.6827], ["O", "1a", 0.7139, 0.8292, 0.4351], ["O", "1a", 0.9703, 0.7892, 0.104], ["O", "1a", 0.9697, 0.5325, 0.8556], ["O", "1a", 0.9735, 0.2777, 0.6096], ["O", "1a", 0.9733, 0.0148, 0.3682]], "relaxed_in": "r²SCAN+U (U = 1 eV on V)", "starting_structure": "a calculated one from the Materials Project"}, "ground_state": {"method": "r²SCAN+U", "program": "dft", "energy_above_hull_meV_per_atom": 13, "magnetic_order": "ferromagnetic", "kind_of_order_is_decided_in_this_method": false}, "notes_on_the_results": {"notes": ["Spin–orbit coupling, which is left out, takes much of r²SCAN+U's gap, so the real masses may be far from these, and even several times lighter.", "The gap of these bands, 0.24 eV, is well under HSE06's, 0.95, but HSE06 can overstate the gaps of such compounds, so either may be the nearer.", "The real crystal may be a metal, without these band edges.", "The remaining notes are on the crystal's structure and ground state.", "The magnetic order is undecided, since the lowest states are too close to rank with confidence.", "The gap depends on the order: in r²SCAN+U and on the same k-points, another state, with opposed spins and no net moment, has a gap that is 0.11 eV wider."], "on_the_method": {"known_error": "We have no test on magnets or on bands as narrow as its electrons' and holes', whose masses depend strongly on the functional and the U, and whose real carriers often hop as small polarons."}}, "run_times": {"this_property": ["r²SCAN+U single point with band energies, 10 runs (51 atoms, 96 k-points, spin-polarised): from 2.8 min (bands at 2 k-points) to 8.1 min (bands at 160 k-points) on 16 vCPUs (AMD EPYC), summing to 63 min.", "BoltzTraP2, band interpolation and Boltzmann transport (51 atoms, 20 bands, 559 irreducible k-points): 8 s on 4 vCPUs (AMD EPYC).", "Together these used 17 vCPU-hours."]}}